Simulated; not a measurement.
{"formula": "BaTe4O9", "space_group": "C2/c", "property": "point defect", "of": {"defect": "Sb on Te's site", "site": ["Te", "8f", 0.197, 0.0159, 0.4498]}, "method": {"name": "r²SCAN supercell at one k-point, searched from several starting structures in PBEsol, corrected for its size, and set against HSE06's band edges", "program": "VASP 6.6.1, with our DFT code for the band edges and the permittivity, and pydefect 0.10.1 for the correction"}, "notes": ["The remaining notes are on the crystal's structure and ground state.", "The gap in r²SCAN is typically 20 to 30% too narrow, by our tests."], "caution": "Some of these results are doubtful; see the notes after them.", "values": {"host_band_gap_eV": 4.3, "stable_charges": [1, -1], "further_charges_may_be_stable": true, "transition_levels": [{"charges": "+1/-1", "above_valence_band_eV": 1.48, "below_conduction_band_eV": 2.82}], "formation_energy_with_fermi_level_at_valence_band_top_eV": {"+1": -0.07, "-1": 2.89}, "formation_energy_with_fermi_level_in_mid_gap_eV": 0.74, "growth_for_these_energies": {"favours_the_defect": "most", "chemical_potentials_from_elements_at_0_K_eV": {"Sb": -1.54, "Te": 0.0}, "in_equilibrium_with": ["elemental Te", "solid TeO₂ from the Materials Project", "solid BaSb₂O₆ from the Materials Project"]}}, "structure": {"cell": {"a": 19.693, "b": 4.55, "c": 23.294, "beta": 113.13}, "sites": [["Ba", "8f", 0.2089, 0.2174, 0.1596], ["Te", "8f", 0.0398, 0.323, 0.6528], ["Te", "8f", 0.0831, 0.348, 0.5086], ["Te", "8f", 0.1129, 0.1727, 0.2813], ["Te", "8f", 0.197, 0.0159, 0.4498], ["O", "8f", 0.0064, 0.4975, 0.0566], ["O", "8f", 0.0602, 0.2833, 0.1822], ["O", "8f", 0.0906, 0.2145, 0.746], ["O", "8f", 0.1128, 0.2611, 0.4349], ["O", "8f", 0.1261, 0.2633, 0.6412], ["O", "8f", 0.1361, 0.311, 0.0321], ["O", "8f", 0.1672, 0.0651, 0.8607], ["O", "8f", 0.203, 0.2355, 0.2763], ["O", "8f", 0.2383, 0.1782, 0.551]], "relaxed_in": "r²SCAN", "starting_structure": "a measured one from the Crystallography Open Database"}, "ground_state": {"method": "r²SCAN", "program": "our DFT code", "energy_above_hull_meV_per_atom": 0, "magnetic_order": "none"}, "notes_on_the_results": {"notes": ["Charges from +1 to −1 were calculated, in a supercell of 112 atoms whose images lie 9.1 Å apart. There, at one mean-value k-point, away from Γ, VASP relaxed eleven defect structures with PBEsol, and then, with r²SCAN, the best at each charge that the defect held. A relaxation stops, often at its first step in the second functional, once it is predicted to gain under 4 meV more in the first or 8 meV in the second, and that gain is counted. One that runs out of steps may have up to 50 meV left. The size correction (after Kumagai and Oba) uses a static permittivity of 10 to 32 by axis. Of three sites it is on the one that is lowest at a charge of −1, by 0.10 and 0.21 eV in PBEsol. Its other charges were started only there, and on another site its levels may differ. Of the four sites that Te has, only three were calculated.", "Aligned by the mean electrostatic potential, HSE06's valence-band top lies 0.51 eV below r²SCAN's, and its conduction-band bottom 0.27 eV above r²SCAN's, whose gap is 3.52 eV with the supercell's settings. These values leave out spin–orbit coupling, which narrows the ground state's gap by 0.07 eV. Unless it is said below, a deep level stays put while those edges move, so its depth changes by that edge's shift.", "The level (+1/−1) takes more than one electron at once, but there the charge 0 lies 0.09 eV higher with its hole self-trapped (and its self-interaction taken out), so near that a negative U isn't shown.", "At a charge of −1, it has 4 O at 2.00 to 2.43 Å, where Te had 4 O at 1.89 to 2.29 Å. At a charge of +1, it has 5 O at 1.90 to 2.07 Å, where Te had 4 O at 1.89 to 2.29 Å, and lies 0.3 Å off the site, and one O atom has moved 1.1 Å towards the defect's site.", "The following capture's numbers are only for information, and aren't settled, since one of its two states is never stable. At a charge of 0 the defect can capture an electron from the conduction-band bottom, which frees 2.90 eV. The atoms then move, by 6.7 amu^½ Å in mass-weighted distance, and give 1.03 eV to phonons, so the emission peaks at 1.88 eV. Of that relaxation, 0.20 eV is the correction for the cell's size, mostly for the ions' polarisation beyond it. The motion and its forces are only those within the cell. By the forces that set off that motion, the phonons' mean energy is 60 meV, and so the Huang–Rhys factor is 17. That makes the band 0.59 eV wide at half its height in the cold, and 0.65 eV at 300 K. The two states' parabolas cross 0.86 eV up, which is the classical barrier to capture without light. Any error in HSE06's gap passes into these energies. This capture is at the level (0/−1), 1.40 eV above the valence-band top and 2.90 eV below the conduction-band bottom. That isn't among the levels above, since the state at a charge of 0 misses being stable by 0.09 eV where it comes nearest. In that state the hole traps itself. 35% of its orbital is on one Sb, with 39% in all on four O nearby. The Sb's 4 bonds to O, of 2.00 to 2.43 Å, shorten by between 0.02 and 0.24 Å. The Sb moves 0.19 Å relative to those neighbours. Another bond of 2.49 Å, between one O and one Te, shortens by 0.17 Å. Farther out, one O at 3.05 Å moves most, by 0.39 Å inwards.", "With the Fermi level at the valence-band top, the formation energy is 1.50 eV at a charge of 0. By these runs that charge is never stable.", "O₂ is taken as no richer than at 1000 K and 1 bar, and all else is at 0 K. With the Fermi level less than 0.07 eV above the valence-band top, or less than 1.41 eV below the conduction-band bottom, its energy is below zero, so it would form until it had pushed the Fermi level back.", "Only the nearest neighbours are listed, so longer bonds may be left out. HSE06 often makes so wide a gap too narrow, by a few tenths of an eV or, in the widest, by over 2 eV, so levels may lie further from one edge or both than is given, and one just inside the true gap may be missed. The edges' error also passes into the formation energies of charged states, and of those with a shallow or localised carrier."], "on_the_method": {"known_error": "Twenty donors' levels were 0.15 eV from measured ones on average, but the seven deeper than 0.1 eV were 0.4 off and the worst 1.4; formation energies were 0.5 eV off for Schottky and Frenkel pairs, nearly all in halides, and a like calculation of neutral oxygen vacancies was 0.8 eV off."}}, "run_times": {"this_property": ["Our DFT code, HSE06 single point with band energies (56 atoms, 12 k-points, bands at 3 k-points): 13 min on 32 vCPUs (AMD EPYC).", "Our DFT code, r²SCAN single point with band energies (56 atoms, 40 k-points, bands at 4 k-points): 27 s on 16 vCPUs (AMD EPYC).", "Our DFT code, r²SCAN DFPT Γ-point phonons, permittivity and Born charges with their ground state (56 atoms, 12 k-points, further k-points of its own for the field's response): 5.2 min on 16 vCPUs (AMD EPYC).", "pydefect, finite-size charge corrections, 18 runs: 2 to 8 s each on 4 vCPUs (Intel Xeon), summing to 62 s.", "Its runs, timed or not, include those on the perfect crystal, and any on an element, but not those behind its hull of competing phases."]}}